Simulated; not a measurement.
{"formula": "RbLiMnSe2", "space_group": "I-4m2", "property": "band gap", "method": {"name": "HSE06, without phonons or spin–orbit coupling", "program": "dft", "known_error": "In our tests on eight chalcogenides of divalent manganese, HSE06 missed the measured gap by 0.3 eV on average, and was about 1 eV too narrow in the one oxide."}, "notes": ["Whether the gap is direct is judged in the zone of the magnetic cell, which is twice as large as the crystal's primitive cell and folds its bands.", "Excitations within a partly filled d shell can absorb light far below this gap.", "The remaining notes are on the crystal's structure and ground state.", "r²SCAN+rVV10 can choose the wrong magnetic order, or give one to a crystal that really has none."], "structure": {"cell": {"a": 4.207, "c": 13.938}, "sites": [["Rb", "2a", 0, 0, 0], ["Li", "2c", 0, 0.5, 0.25], ["Mn", "2d", 0, 0.5, 0.75], ["Se", "4e", 0, 0, 0.3521]], "relaxed_in": "r²SCAN+rVV10", "starting_structure": "a calculated one, made by putting other elements into a structure from the Materials Project or the Crystallography Open Database and relaxing it with the learned potential PET-OMat"}, "values": {"band_gap_eV": 3.14, "gap_type": "indirect", "least_direct_gap_eV": 3.47}, "ground_state": {"method": "r²SCAN+rVV10", "program": "dft", "energy_above_hull_meV_per_atom": 0, "band_gap_eV": 2.31, "magnetic_order": "antiferromagnetic"}, "run_times": {"this_property": ["HSE06 single point with band energies (10 atoms, 36 k-points, bands at 4 k-points, spin-polarised): 38 s on 16 vCPUs (AMD EPYC)."]}}